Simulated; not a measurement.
{"formula": "PbCuCo2F8", "space_group": "Cmmm", "property": "magnetic ground state among collinear orders", "method": {"name": "r²SCAN+U (U = 2.3 eV on Co)", "program": "dft", "known_error": "On oxides and halides with a U in our tests, it told rightly whether a magnet has a net moment or is an antiferromagnet in 158 of 184, missed measured ordered moments by 0.3 μB on average, and gave an order to 10 of 11 that really have none. Its competing phases and elements may have used any of our builds. Put on one zero, their energies agreed within 0.13 meV per atom in nine of ten, but about one magnetic run in fifty ended in another state."}, "notes": ["The moments are spins alone, and a site's is that within a sphere whose radius is about 0.4 of its atom's shortest bond.", "A label such as F2 counts that element's sites, in the structure's order.", "The values with spin–orbit coupling rest on a further run, with no atom moved and the spins started along c. All the others leave it out."], "caution": "Some of these results are doubtful; see the notes after them.", "structure": {"cell": {"a": 6.828, "b": 7.238, "c": 6.633}, "sites": [["Pb", "2a", 0, 0, 0], ["Cu", "2d", 0, 0, 0.5], ["Co", "4l", 0, 0.5, 0.2669], ["F", "4i", 0, 0.3342, 0], ["F", "4j", 0, 0.317, 0.5], ["F", "8o", 0.2026, 0, 0.2949]], "relaxed_in": "r²SCAN+U (U = 2.3 eV on Co)", "starting_structure": "a calculated one from the Alexandria database"}, "values": {"magnetic_order": "antiferromagnetic", "kind_of_order_is_decided_in_this_method": true, "net_moment_μB_per_formula_unit": 0.0, "site_moments_μB": {"Cu": [0.77, -0.77], "Co": [2.63, -2.63], "F2": [0.06, -0.06]}, "with_spin_orbit": {"sizes_of_spin_moments_μB": {"Cu": 0.77, "Co": 2.63}}, "without_it_on_the_same_k_points": {"sizes_of_spin_moments_μB": {"Cu": 0.77, "Co": 2.63}}, "list_of_orders": [{"order": "the ground state's order (spins opposed in none of the Co–Co pairs at 3.09 Å, all at 3.56 Å, all of the Co–Cu pairs at 3.75 Å, none at 3.93 Å and all of the Cu–Cu pairs at 4.98 Å)", "energy_meV_per_magnetic_atom": -24}, {"order": "spins opposed in none of the Co–Co pairs at 3.09 Å, all at 3.56 Å, all of the Co–Cu pairs at 3.75 Å, all at 3.93 Å and none of the Cu–Cu pairs at 4.98 Å", "energy_meV_per_magnetic_atom": -23}, {"order": "spins opposed in none of the Co–Co pairs at 3.09 Å, none at 3.56 Å, all of the Co–Cu pairs at 3.75 Å, none at 3.93 Å and all of the Cu–Cu pairs at 4.98 Å", "energy_meV_per_magnetic_atom": -21}, {"order": "Co opposed to Cu (spins opposed in none of the Co–Co pairs at 3.09 Å, none at 3.56 Å, all of the Co–Cu pairs at 3.75 Å, all at 3.93 Å and none of the Cu–Cu pairs at 4.98 Å)", "energy_meV_per_magnetic_atom": -20}, {"order": "parallel spins", "energy_meV_per_magnetic_atom": 0}]}, "ground_state": {"method": "r²SCAN+U", "program": "dft", "energy_above_hull_meV_per_atom": 85}, "notes_on_the_results": {"notes": ["By their coarse meshes of k-points, the list's energies can be several meV off.", "Spins are parallel out to 3.09 Å, and opposed in all of the Co–Co pairs at 3.54 Å and in all of the Co–Cu pairs at 3.75 Å. The pairs that F bridges at over 140° are Co–F–Cu at 3.75 Å (141°), all opposed.", "This is the lowest state found from 17 collinear starts. The list's distances and energies, per Cu or Co atom, are from rougher runs with fewer k-points, on the structure relaxed from parallel spins. With the two compared states relaxed and with the full k-points, this state lies 25 meV per Cu or Co atom below parallel spins. The list leaves out further states, from −13.6 up.", "The electrons with a U may settle in several states, and this is the lowest that a search found in this cell.", "The crystal has moments on Cu, which has no U, and in our tests on such compounds the gap in r²SCAN+U was typically a third of HSE06's."]}}